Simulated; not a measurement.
{"formula": "CrCl2", "space_group": "Pnnm", "property": "relaxed structure and ground state", "method": {"name": "revPBE", "program": "dft", "in_general": "The crystal is relaxed with density functional theory in a plane-wave PAW code, using revPBE, a GGA functional, with spin. DFT starts from a learned potential's guess (PET-MAD or PET-OMat) where that lies near the starting structure, and from the starting structure too where the guess goes far. A few collinear magnetic orders are tried wherever a moment survives, and the relaxation keeps the starting symmetry unless such an order lowers it. All this is at 0 K, for perfectly ordered crystals, without zero-point energy, spin–orbit coupling, a Hubbard U or long-range dispersion forces."}, "caution": "Some of these results are doubtful; see the notes after them.", "structure": {"cell": {"a": 8.031, "b": 9.688, "c": 3.409}, "sites": [["Cr", "2a", 0, 0, 0], ["Cl", "4g", 0.3317, 0.4036, 0]], "relaxed_in": "revPBE", "starting_structure": "a measured one from the Crystallography Open Database", "before_relaxation": {"space_group": "Pnnm", "cell": {"a": 5.957, "b": 6.621, "c": 3.48}, "sites": [["Cr", "2a", 0, 0, 0], ["Cl", "4g", 0.27, 0.359, 0]]}}, "values": {"volume_Å3_per_atom": 44.2, "density_g_per_cm3": 1.54, "formation_energy_eV_per_atom": -0.989, "band_gap_eV": 1.73, "least_direct_gap_eV": 1.73, "magnetic_order": "antiferromagnetic", "net_spin_moment_μB_per_formula_unit": 0.0, "largest_atomic_spin_moment_μB": 3.33}, "measured": ["Measured at an unlisted temperature: a = 5.957 Å, b = 6.621 Å and c = 3.480 Å (Tracy et al., Acta Crystallographica 14, 927, 1961; COD 2310476). The relaxed volume is 93.2% larger. In the measured cell, the relaxed fractional coordinates put the farthest atom 0.47 Å from its measured place."], "notes_on_the_results": {"notes": ["Relaxed CrCl₂: space group Pnnm, 6 atoms in the primitive cell, 44.20 Å³ per atom, 1.54 g/cm³", "Neighbours: Cr has 4 Cl at 2.37 Å [CrCl₄ square]. Cl has 2 Cr at 2.37 Å (92° apart). The shortest Cr–Cr distance is 3.41 Å.", "The strongest bonds, judged by their lengths, form chains, and the shortest contact between those is Cr–Cl at 4.73 Å.", "DFT ends in this structure from a learned potential's guess, which lay near the starting structure.", "Formation energy: −0.989 eV per atom, from antiferromagnetic bcc Cr (space group Im-3m) and Cl₂ molecules.", "Magnetism: antiferromagnetic, with no net moment. Spins are opposed in all of the Cr–Cr pairs at 3.41 Å. The spins form (001) layers 1.7 Å apart, two up and two down. The moments within atomic spheres, whose radii are about 0.4 of each atom's shortest bond and so grow with it, are Cr ±3.33 μB.", "This is the lowest state found from 11 collinear starts. On the structure relaxed from parallel spins, rougher runs with fewer k-points give the states these energies in meV per Cr, by the share of Cr–Cr pairs that are opposed: this order (all at 3.46 Å and half at 6.49 Å), −17.9; half at 3.46 Å and 3/4 at 6.49 Å, −10.6; half at 3.46 Å and 1/4 at 6.49 Å, −10.5; none at 3.46 Å and all at 6.49 Å, −0.1; parallel, 0. With each relaxed and with the full k-points, this state lies 23 meV per Cr below parallel spins. The list leaves out further states, from −0.1 up.", "This order shifts atoms by up to 0.02 Å, which is averaged out in the structure above.", "Band gap (revPBE): 1.73 eV, direct. That is in the zone of the magnetic cell, which is twice as large as the crystal's primitive cell and folds its bands."]}, "run_times": {"this_calculation": ["revPBE single point, 16 runs (spin-polarised): from 4 s (6 atoms, 60 k-points) to 10 s (24 atoms, 12 k-points, light settings) on 4 vCPUs (AMD EPYC), summing to 82 s.", "revPBE relaxation, 3 runs (spin-polarised): from 6 s (6 atoms, 40 k-points, 2 steps) to 48 s (12 atoms, 24 k-points, 13 steps) on 4 vCPUs (AMD EPYC), summing to 73 s.", "revPBE relaxation, 3 runs (spin-polarised): from 9 s (12 atoms, 72 k-points, 2 steps) to 20 s (6 atoms, 144 k-points, 12 steps) on 16 vCPUs, summing to 41 s.", "revPBE single point with band energies, 2 runs (12 atoms, 72 k-points, spin-polarised): 29 s (bands at 41 k-points) and 39 s (bands at 62 k-points) on 16 vCPUs (AMD EPYC).", "Together these used 39 vCPU-minutes."]}}